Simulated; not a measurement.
{"formula": "BaAu2AlGe", "space_group": "P4/nmm", "property": "plasma frequency and Fermi velocity", "method": {"name": "r²SCAN", "program": "The DFT code and BoltzTraP2 26.3.1", "known_error": "In our tests on 28 metals, its plasma frequencies missed the measured ones by 13% in the median and were mostly too high, most of all in the magnets Fe and FeSn, at 1.7 and 2.6 times the measured."}, "notes": ["BoltzTraP2 interpolated the bands from 1470 irreducible k-points. The sums over the Fermi surface are at 300 K, without spin–orbit coupling. The plasma frequency is Drude's, unscreened. All electrons are taken to have one mean free path λ, which isn't calculated. Correlations that make electrons heavier are left out."], "structure": {"origin_choice": 2, "cell": {"a": 4.579, "c": 10.793}, "sites": [["Ba", "2c", 0.25, 0.25, 0.2422], ["Au", "2a", 0.75, 0.25, 0], ["Au", "2c", 0.25, 0.25, 0.6189], ["Al", "2b", 0.75, 0.25, 0.5], ["Ge", "2c", 0.25, 0.25, 0.8693]], "relaxed_in": "r²SCAN", "starting_structure": "a calculated one from the Open Quantum Materials Database"}, "values": {"plasma_frequency_eV": 4.52, "rms_fermi_velocity_1e5_m_per_s": 6.37, "resistivity_times_mean_free_path_1e-16_ohm_m2": 16.3, "lowest_plasma_frequency_eV": 4.16, "highest_plasma_frequency_eV": 4.69, "resistivity_times_mean_free_path_along_best_axis_1e-16_ohm_m2": 14.3, "resistivity_times_mean_free_path_along_worst_axis_1e-16_ohm_m2": 23.0}, "ground_state": {"method": "r²SCAN", "program": "dft", "energy_above_hull_meV_per_atom": 62, "magnetic_order": "none"}, "notes_on_the_results": {"notes": ["The plasma frequency is 4.69 eV in the ab plane and 4.16 along c, with a root mean square of 4.52. On their own k-mesh, these sums have 0.44 states per eV and atom at the Fermi level.", "The resistivity times λ is 14.3 × 10⁻¹⁶ Ω m² in the ab plane and 23.0 along c, with a harmonic mean of 16.3."]}, "run_times": {"this_property": ["r²SCAN single point with band energies (10 atoms, 196 k-points, bands at 40 k-points): 17 s on 4 vCPUs (AMD EPYC).", "r²SCAN single point with band energies, 9 runs (10 atoms, 196 k-points): from 11 s (bands at 105 k-points) to 25 s (bands at 735 k-points) on 16 vCPUs (AMD EPYC), summing to 2.6 min.", "BoltzTraP2, band interpolation and Boltzmann transport, 5 runs (10 atoms, 6 bands): from 7 s (40 irreducible k-points) to 23 s (1,470 irreducible k-points) on 4 vCPUs, summing to 70 s.", "Together these used 47 vCPU-minutes."]}}